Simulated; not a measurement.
{"formula": "La4Ni3O10", "space_group": "Cmce", "property": "relaxed structure and ground state", "method": {"name": "PBE", "program": "dft", "in_general": "The crystal is relaxed with density functional theory in a plane-wave PAW code, using PBE, a GGA functional, with spin. DFT starts from a learned potential's guess (PET-MAD or PET-OMat) where that lies near the starting structure, and from the starting structure too where the guess goes far. A few collinear magnetic orders are tried wherever a moment survives, and the relaxation keeps the starting symmetry unless such an order lowers it. All this is at 0 K, for perfectly ordered crystals, without zero-point energy, spin–orbit coupling, a Hubbard U or long-range dispersion forces.", "caveats": ["The ground state's runs didn't search the filling of the open d or f shell, so a state of lower energy, perhaps with a gap, may have been missed."]}, "structure": {"cell": {"a": 5.412, "b": 28.109, "c": 5.534}, "sites": [["La", "8f", 0, 0.0677, 0.4965], ["La", "8f", 0, 0.1989, 0.4862], ["Ni", "4a", 0, 0, 0], ["Ni", "8f", 0, 0.1384, 0.9958], ["O", "8e", 0.25, 0.0106, 0.25], ["O", "8e", 0.25, 0.1319, 0.25], ["O", "8e", 0.25, 0.352, 0.25], ["O", "8f", 0, 0.0689, 0.934], ["O", "8f", 0, 0.2168, 0.047]], "relaxed_in": "PBE", "starting_structure": "a measured one from the Crystallography Open Database", "before_relaxation": {"space_group": "Cmce", "cell": {"a": 5.413, "b": 27.96, "c": 5.462}, "sites": [["La", "8f", 0, 0.0674, 0.4985], ["La", "8f", 0, 0.1997, 0.4908], ["Ni", "4a", 0, 0, 0], ["Ni", "8f", 0, 0.138, 0.9963], ["O", "8e", 0.25, 0.0057, 0.25], ["O", "8e", 0.25, 0.1338, 0.25], ["O", "8e", 0.25, 0.3549, 0.25], ["O", "8f", 0, 0.0689, 0.9553], ["O", "8f", 0, 0.2147, 0.0301]]}}, "values": {"volume_Å3_per_atom": 12.38, "density_g_per_cm3": 7.04, "formation_energy_eV_per_atom": -2.344, "band_gap_eV": 0.0, "magnetic_order": "antiferromagnetic", "net_spin_moment_μB_per_formula_unit": 0.0, "largest_atomic_spin_moment_μB": 0.97}, "measured": ["Measured at an unlisted temperature: a = 5.413 Å, b = 27.960 Å and c = 5.462 Å (Ling et al., Journal of Solid State Chemistry 152, 517, 2000; COD 1521522). The relaxed volume is 1.8% larger. In the measured cell, the relaxed fractional coordinates put every atom within 0.14 Å of its measured place."], "notes_on_the_results": {"notes": ["Relaxed La₄Ni₃O₁₀: space group Cmce, 34 atoms in the primitive cell, 12.38 Å³ per atom, 7.04 g/cm³", "Neighbours: La1 has 11 O at 2.42 to 2.98 Å [1 more O at 3.11 Å]. La2 has 9 O (8 at 2.39 to 2.76 and 1 at 3.14 Å). Ni1 has 6 O (4 at 1.96 and 2 at 1.97 Å) [NiO₆ octahedron]. Ni2 has 6 O (5 at 1.94 to 1.98 and 1 at 2.22 Å) [NiO₆ octahedron, uneven bonds]. O1 and O3 have 2 Ni at 1.94 to 1.96 Å (163 to 164° apart) and 4 La (2 at 2.45 to 2.50 and 2 at 2.94 to 2.98 Å). O2 has 2 Ni at 1.96 Å (169° apart) and 4 La (2 at 2.64 and 2 at 2.66 Å). O4 has 2 Ni at 1.97 and 1.98 Å (159° apart) and 3 La (1 at 2.42 and 2 at 2.73 Å). O5 has 1 Ni at 2.22 Å and 5 La (4 at 2.39 to 2.76 and 1 at 3.14 Å). The shortest La–Ni distance is 3.20 Å, La–La 3.69 Å and Ni–Ni 3.84 Å.", "DFT ends in this structure both from the starting structure and from a learned potential's guess.", "Formation energy: −2.344 eV per atom, from double hcp La (space group P6_3/mmc), ferromagnetic fcc Ni (space group Fm-3m) and O₂ molecules.", "Magnetism: antiferromagnetic, with no net moment. Spins are parallel out to 3.84 Å, and opposed in all of the Ni1–Ni2 pairs at 3.89 Å and in all of the Ni2–Ni2 pairs at 3.90 Å. The pairs that O bridges at over 140° are Ni–O–Ni at 3.84 Å (164°), all parallel; and Ni–O–Ni at 3.90 Å (159 to 169°), all opposed. The moments within atomic spheres, whose radii are about 0.4 of each atom's shortest bond and so grow with it, are Ni1 ±0.91 and 0.00; Ni2 ±0.97 and ±0.66; O5 ±0.06 and ±0.03 μB.", "This is the lowest state found from 32 collinear starts. On one structure close to the final one, rougher runs with fewer k-points give the states these energies in meV per magnetic atom, by the share of pairs that are opposed: this order (none of Ni2–Ni2 at 3.84 Å, all of Ni1–Ni2 at 3.89 Å, all of Ni2–Ni2 at 3.90 Å and half at 6.83 Å), −50; all of Ni2–Ni2 at 3.84 Å, none of Ni1–Ni2 at 3.89 Å, all of Ni2–Ni2 at 3.90 Å and all at 6.83 Å, −10.5; all of Ni2–Ni2 at 3.84 Å, none of Ni1–Ni2 at 3.89 Å, all of Ni2–Ni2 at 3.90 Å and none at 6.83 Å, −10.3; parallel (0.8 μB on only 2/3 of the Ni), 0. With each relaxed and with the full k-points, this state lies 45 meV per magnetic atom below parallel spins. The list leaves out further states, from −0.1 up. The atoms that count as magnetic here are 5/6 of the Ni.", "This order shifts atoms by up to 0.02 Å, which is averaged out in the structure above. Before that averaging, half of Ni1 has 6 O at 1.98 Å and half has 6 O (4 at 1.94 and 2 at 1.96 Å); half of Ni2 has 6 O (2 at 1.95, 3 at 1.98 and 1 at 2.20 Å) and half has 6 O (5 at 1.92 to 1.99 and 1 at 2.24 Å).", "Band gap (PBE): none, or under 0.05 eV, as the valence and conduction bands touch or nearly do. The density of states at the Fermi level, averaged over about 0.1 eV, is 0.07 per eV per atom."]}, "run_times": {"this_calculation": ["The learned potential PET-OMat, first guess at the structure, which DFT may not use (34 atoms): 14 s on 4 vCPUs (AMD EPYC).", "PBE single point, 5 runs (34 atoms): from 16 s (60 k-points, light settings) to 48 s (20 k-points, spin-polarised) on 4 vCPUs (Intel Xeon), summing to 2.5 min.", "PBE single point, 57 runs: from 10 s (34 atoms, 60 k-points, spin-polarised, light settings) to 5.1 min (68 atoms, 135 k-points, spin-polarised) on 16 vCPUs, summing to 44 min.", "PBE relaxation, 15 runs: from 37 s (34 atoms, 100 k-points, spin-polarised, 7 steps) to 13 min (68 atoms, 135 k-points, spin-polarised, 3 steps) on 16 vCPUs, summing to 45 min.", "PBE single point, 9 runs (spin-polarised, light settings): from 20 s to 6.1 min (both of those: 34 atoms, 60 k-points) on 16 vCPUs, summing to 21 min.", "PBE single point with band energies, 2 runs (68 atoms, 135 k-points, spin-polarised): 2.8 min (bands at 61 k-points) and 7.4 min (bands at 90 k-points) on 16 vCPUs.", "Together these used 32 vCPU-hours."]}}